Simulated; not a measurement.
{"formula": "Mg2AuZn6", "space_group": "C2/m", "property": "electric field gradients and quadrupole couplings", "method": {"name": "r²SCAN", "program": "dft", "known_error": "These runs use's own PAW data, which differ from the ground state's."}, "notes": ["The gradients are for atoms at rest. Vzz is the tensor's principal value of largest size. A coupling is the size of eQVzz/h, for the isotope's tabulated quadrupole moment Q (Stone, IAEA, INDC(NDS)-0833, 2021). A site's number counts its element's sites in the structure's order.", "Spin–orbit coupling is left out, which can move the gradients at and beside Au. In our tests it moved some heavy elements' by next to nothing, and Bi's in Bi₂Se₃ by over half."], "caution": "Some of these results are doubtful; see the notes after them.", "values": {"sites": {"Mg": {"Vzz_1e21_V_per_m2": 1.06, "asymmetry": 0.97, "isotope": "25Mg", "quadrupole_coupling_size_MHz": 5.08, "highest_NQR_line_MHz": 1.35}, "Au": {"Vzz_1e21_V_per_m2": 23.5, "asymmetry": 0.27, "Vzz_axis": "at 73° to its shortest bond (to Zn)", "isotope": "197Au", "quadrupole_coupling_size_MHz": 311, "highest_NQR_line_MHz": 157}, "Zn1": {"Vzz_1e21_V_per_m2": 4.86, "asymmetry": 0.24, "isotope": "67Zn", "quadrupole_coupling_size_MHz": 14.3, "highest_NQR_line_MHz": 4.25}, "Zn2": {"Vzz_1e21_V_per_m2": 4.06, "asymmetry": 0.97, "isotope": "67Zn", "quadrupole_coupling_size_MHz": 12.0, "highest_NQR_line_MHz": 3.19}}}, "structure": {"cell": {"a": 8.209, "b": 5.108, "c": 7.04, "beta": 99.17}, "sites": [["Mg", "4i", 0.3237, 0, 0.9214], ["Au", "2a", 0, 0, 0], ["Zn", "4i", 0.2455, 0, 0.4816], ["Zn", "8j", 0.0384, 0.2541, 0.6898]], "relaxed_in": "r²SCAN", "starting_structure": "a calculated one from the Alexandria database"}, "ground_state": {"method": "r²SCAN", "program": "dft", "energy_above_hull_meV_per_atom": 30, "magnetic_order": "none"}, "notes_on_the_results": {"notes": ["By Löwdin's projections in the DFT code, Au's d orbitals hold 9.79 electrons, and dxy + dx²−y² − (dxz + dyz)/2 − dz² is −0.04, with z along the axis of Vzz. These counts move charge from anions to cations, so they compare only between sites with like neighbours, and to about 0.03 electron. A positive imbalance makes Vzz more positive, but uneven p orbitals, which aren't counted, often outweigh it.", "The gradient at Au is less sure than the known error says. Those of linear gold(I) were 11 to 38% too small, and those of square-planar gold(III) up to 1.9 mm/s off, most of all where the measured one is near zero.", "At Mg, Zn1 and Zn2, a coarser mesh of k-points may change the gradient by up to a quarter, or by 0.04 × 10²¹ V/m² where it is small.", "Where the asymmetry is near 1, Vzz's sign and axis say little.", "The remaining notes are on the crystal's structure and ground state.", "The crystal's relaxation moved far from the starting structure."]}, "run_times": {"this_property": ["r²SCAN single point with electric field gradients (9 atoms, 2,688 k-points): 18 s on 16 vCPUs (AMD EPYC).", "r²SCAN single point with electric field gradients on a coarser k-mesh as a check (9 atoms, 1,352 k-points): 77 s on 4 vCPUs (Intel Xeon).", "r²SCAN single point (9 atoms, 600 k-points): 15 s on 16 vCPUs (AMD EPYC).", "Together these used 14 vCPU-minutes."]}}